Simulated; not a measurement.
{"formula": "KU2Se6", "space_group": "Immm", "property": "surface energy and work function", "of": {"face": "(0 0 1)", "termination": "half a plane of K, with 2 Se at 2.24 Å beneath it as cut"}, "method": {"name": "r²SCAN+rVV10 on a slab", "program": "dft", "known_error": "In our r²SCAN tests on four faces of Fe and Ni, work functions were 0.25 to 1.0 eV too low, and Fe's mean surface energy matched measurement; other magnets' are untested."}, "notes": ["The slab was started in the crystal's magnetic order, and no other was tried at the face.", "Its f electrons can settle in other orbitals than the crystal's, which isn't checked directly. In our tests that moved a metal's surface energy by about 0.1 J/m², and made an oxide's far too high.", "The surface stress is rough: in our test on one face of a metal, it went from 0.8 to 1.9 N/m with the mesh and the thickness.", "The moments are sizes, for each element's outermost atoms, however deep those lie. Each is within a sphere whose radius is about 0.4 of its atom's shortest bond, so a change in that bond at the face changes the value by that alone.", "The cut leaves half of one plane on each side, and a face that ends in a whole plane can have very different values.", "The cut breaks 17.8 K–Se (3.34 Å) bonds per nm², for the two new faces together.", "The slab is bare and stoichiometric. A learned potential (PET-OMat) chose its cut and starting positions, from which r²SCAN+rVV10 relaxed it. A reconstruction may have been missed, and no other thickness was tried.", "The values leave out spin–orbit coupling.", "The remaining notes are on the crystal's structure and ground state.", "A partly filled 5f shell has several states in r²SCAN, and a calculation can end in one that is up to 0.1 eV per atom above the lowest, with another gap and another ranking of the magnetic orders.", "The ground state's moments on uranium are the spins alone, without the orbital moments that spin–orbit coupling brings. The real moments on uranium, and their order, may be quite different, or they may vanish.", "r²SCAN puts the filled 5f levels of uranium too high and the empty ones too low, which can close a gap, and then makes its magnetic order unreliable.", "r²SCAN+rVV10 can give a metal moments that are too large, or that the real one lacks, and can choose the wrong order."], "caution": "Some of these results are doubtful; see the notes after them.", "values": {"surface_energy_J_per_m2": 0.37, "work_function_eV": 2.16, "tensile_surface_stress_averaged_over_directions_N_per_m": -0.1, "outer_atoms_move_out_from_slab_middle_A": {"K": -0.33}, "moment_within_spheres_of_topmost_atoms_μB": {"U": 1.99}, "their_moment_within_spheres_in_the_crystal_μB": {"U": 2.01}}, "structure": {"cell": {"a": 4.084, "b": 5.503, "c": 21.711}, "sites": [["K", "2a", 0, 0, 0], ["U", "4j", 0.5, 0, 0.3218], ["Se", "4i", 0, 0, 0.228], ["Se", "8l", 0, 0.2447, 0.3967]], "relaxed_in": "r²SCAN+rVV10", "starting_structure": "a measured one from the Crystallography Open Database", "slab": {"atoms": 18, "thickness_A": 10.9, "surface_cell": {"a": 6.85, "b": 6.85, "gamma": 73.2}}}, "ground_state": {"method": "r²SCAN+rVV10", "program": "dft", "energy_above_hull_meV_per_atom": 0, "magnetic_order": "ferromagnetic", "kind_of_order_is_decided_in_this_method": false}, "notes_on_the_results": {"notes": ["The atoms of so soft a crystal can stay where the learned potential left them, with forces under the limit, so the outer atoms' moves are unsure.", "The remaining notes are on the crystal's structure and ground state.", "The magnetic order is undecided, since the lowest states are too close to rank with confidence.", "Spin–orbit coupling takes the ground state's density of states at the Fermi level from 0.12 to 0.16 per eV per atom."]}, "run_times": {"this_property": ["The learned potential PET-OMat, first guess at the structure, which DFT may not use (9 atoms): 12 s on 4 vCPUs (AMD EPYC).", "The learned potential PET-OMat, screening and relaxations of candidate slabs, 3 runs (at most 96 atoms): from 31 s (1 face) to 4.4 min (14 faces) on 16 vCPUs, summing to 6.0 min.", "r²SCAN+rVV10 relaxation in a fixed cell, 4 runs (spin-polarised, cell with vacuum): from 1.8 min (18 atoms, 36 k-points, 4 steps) to 12 min (36 atoms, 20 k-points, 13 steps) on 16 vCPUs (AMD EPYC), summing to 27 min.", "r²SCAN+rVV10 single point, 8 runs (spin-polarised): from 2.5 min (18 atoms, 64 k-points, cell with vacuum) to 7.1 min (36 atoms, 35 k-points, cell with vacuum) on 16 vCPUs (AMD EPYC), summing to 32 min.", "Together these used 17 vCPU-hours.", "These runs were for 4 cuts of its faces together."]}}